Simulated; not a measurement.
{"formula": "TlIn2F7", "space_group": "Cmmm", "property": "Bader charges", "method": {"name": "r²SCAN, with Bader's analysis of the density", "program": "our DFT code", "known_error": "In our tests on over 100 crystals, our DFT code's and VASP's mean charges of an element differed by 0.01 e in the median, and by about 0.3 e at most, in perchlorates, where our DFT code's match a calculation with all the electrons."}, "notes": ["A Bader charge is not an oxidation state: in a salt it's usually smaller, and in an alloy it also counts how the atoms share the space.", "Our own script averages the atoms' charges, and gives any maximum of the density on a bond between two like atoms of a non-metal or metalloid to those atoms.", "The values leave out spin–orbit coupling.", "The remaining notes are on the crystal's structure and ground state.", "Without spin–orbit coupling, the gap in r²SCAN of a halide of Tl or Pb is typically about 10% too narrow."], "values": {"mean_charges_e": {"Tl": 0.92, "In": 2.24, "F": -0.77}, "mean_basin_volumes_Å3": {"Tl": 29.6, "In": 10.7, "F": 14.5}}, "structure": {"cell": {"a": 6.678, "b": 10.991, "c": 4.168}, "sites": [["Tl", "2a", 0, 0, 0], ["In", "4j", 0, 0.308, 0.5], ["F", "2c", 0.5, 0, 0.5], ["F", "4i", 0, 0.2983, 0], ["F", "8q", 0.1889, 0.1453, 0.5]], "relaxed_in": "r²SCAN", "starting_structure": "a calculated one from the Alexandria database"}, "ground_state": {"method": "r²SCAN", "program": "our DFT code", "energy_above_hull_meV_per_atom": 0, "magnetic_order": "none"}, "run_times": {"this_property": ["Our DFT code, r²SCAN single point with Bader charges (10 atoms, 240 k-points): 21 s on 4 vCPUs (Intel Xeon)."]}}